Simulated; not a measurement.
{"formula": "EuRhF6", "space_group": "P-1", "property": "electric field gradients and quadrupole couplings", "method": {"name": "r²SCAN", "program": "dft", "known_error": "In our tests on 74 crystals, none a known magnet or with a U, 83 quadrupole couplings lay typically 10% from the measured ones, but small ones can be far off, and in four salts with nearly degenerate d orbitals Fe's Mössbauer splittings were mostly 1.6 to 3 times too large."}, "notes": ["The gradients are for atoms at rest. Vzz is the tensor's principal value of largest size. A site's number counts its element's sites in the structure's order.", "Spin–orbit coupling is left out, which can move the gradients at and beside Eu. In our tests it moved some heavy elements' by next to nothing, and Bi's in Bi₂Se₃ by over half.", "The gradients are those of the magnetic state, whose order, uneven filling of the orbitals or slight distortion can give a site a gradient or an asymmetry that the structure's symmetry forbids. Where it makes a site's atoms differ, the largest is given.", "The remaining notes are on the crystal's structure and ground state.", "r²SCAN puts Eu's filled 4f levels too high, which narrows the gap of a compound of divalent Eu or closes it, and its volume can be 5% too small. It also binds trivalent Eu too weakly, by about 0.6 eV for each Eu atom beyond its usual error, in our test against measurement.", "Beside the open 4f shell of trivalent Ce, Eu or Yb, the gap in r²SCAN usually opens at the 4f levels, and was 4 to 8 times too narrow in our tests on five oxides.", "r²SCAN can choose the wrong magnetic order, or give one to a crystal that really has none."], "caution": "The crystal's structure or ground state is in some doubt; see the notes after the results.", "structure": {"cell": {"a": 5.118, "b": 5.266, "c": 5.706, "alpha": 64.86, "beta": 65.79, "gamma": 62.12}, "sites": [["Eu", "1a", 0, 0, 0], ["Rh", "1h", 0.5, 0.5, 0.5], ["F", "2i", 0.132, 0.7252, 0.7274], ["F", "2i", 0.265, 0.5705, 0.2657], ["F", "2i", 0.4194, 0.1292, 0.7387]], "relaxed_in": "r²SCAN", "starting_structure": "a calculated one from the Alexandria database"}, "values": {"sites": {"Eu": {"Vzz_1e21_V_per_m2": null}, "Rh": {"Vzz_1e21_V_per_m2": 1.49, "asymmetry": 0.63}, "F1": {"Vzz_1e21_V_per_m2": 14.6, "asymmetry": 0.16, "Vzz_axis": "towards a neighbouring Rh"}, "F2": {"Vzz_1e21_V_per_m2": 14.8, "asymmetry": 0.16, "Vzz_axis": "towards a neighbouring Rh"}, "F3": {"Vzz_1e21_V_per_m2": 14.6, "asymmetry": 0.17, "Vzz_axis": "towards a neighbouring Rh"}}}, "ground_state": {"method": "r²SCAN", "program": "dft", "energy_above_hull_meV_per_atom": 56, "magnetic_order": "ferromagnetic"}, "notes_on_the_results": {"notes": ["In 10²¹ V/m², Vzz comes out as +6.61 (asymmetry 0.23) at Eu. That isn't given as a value, since the f shell isn't half full, and this calculation can't be relied on for which of its orbitals are filled.", "By Löwdin's projections, F1's p orbital along the axis of Vzz holds 1.72 electrons, and the two across it 1.92 each on average; F2's p orbital along the axis of Vzz holds 1.71 electrons, and the two across it 1.93 each on average; F3's p orbital along the axis of Vzz holds 1.72 electrons, and the two across it 1.93 each on average. These counts move charge from anions to cations, so they compare only between sites with like neighbours, and to about 0.03 electron. In our tests such counts followed large changes of a gradient, but not always those of about 10%.", "The remaining notes are on the crystal's structure and ground state.", "The crystal's relaxation began in space group R-3 with 8 atoms in the primitive cell, and didn't keep that symmetry.", "Its Eu has a moment of about 6 μB, which marks it as trivalent, or nearly so. The real trivalent ion has no moment in its ground state, since its orbital moment, which is left out here, cancels its spin. r²SCAN also puts its one empty majority-spin 4f level at or just above the Fermi level, which closes any real gap or makes it far too narrow."]}, "run_times": {"this_property": ["r²SCAN single point with electric field gradients (16 atoms, 200 k-points, spin-polarised): 1.8 min on 16 vCPUs (Intel Xeon).", "r²SCAN single point (16 atoms, 200 k-points, spin-polarised): 1.7 min on 16 vCPUs (Intel Xeon).", "Together these used 56 vCPU-minutes."]}}